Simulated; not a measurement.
{"material": "amorphous Si₆₈P₁₅Li₉Zr₈ oxide", "family": "silicate glasses and oxynitrides", "design": {"base": "Si", "second": "Li", "second_percent": 9, "third": "P", "third_percent": 15, "fourth": "Zr", "fourth_percent": 8, "nitrogen": 0}, "nominal_atomic_percent": {"Li": 3.06, "O": 65.99, "P": 5.1, "Si": 23.13, "Zr": 2.72}, "method": "One cell of this glass, which learned potentials quenched from the melt and DFT then relaxed. One cell's values scatter about the glass's. Springs kept the hot anions from pairing. So fast a quench leaves more disorder than a real glass has, and the composition may really crystallise or unmix. VASP then calculated the cells in r²SCAN+rVV10 at one k-point, without spin. A cell counts as relaxed if no force is over 0.15 eV/Å. A learned potential proposes how the ions follow a strain or a field, and directions in which it slides are pinned. That can leave one cell's modulus a fifth too high. The moduli are Voigt's averages, an upper bound. Neighbours are counted within 1.32 times the cation's usual distance to its three nearest anions, and their means are over the cations. The mean bond length averages each kind of bond's median. The formation energy is from the elements' crystals and molecules, whose runs had their own cutoff and k-meshes, with no correction. The electrons' responses are plain r²SCAN's. The spectrum is of independent electrons on a finer mesh, with the empty bands raised by HSE06's shift. Tauc's line is fitted where α is 30,000 to 100,000 per cm, and no gap is given where it ends well below the cells' lowest transitions. The index is at 633 nm, from ε∞ in a finite field, with that spectrum's dispersion.", "check_against_measurements": {"summary": "Against measurements on dense films and bulk glasses of oxides and oxynitrides, this method's mean error, and its root-mean-square error in a change, were: density 1% low and 5% (45 cases); Young's modulus 18% low and 21% (29 cases); index 1% high and 3% (34 cases); dielectric constant κ 3% low and 37% (76 cases); Tauc gap 13% low and 23% (31 cases, and 1 with no value). Over amorphous materials of all sorts, they were 1% high and 2% for 50 bond lengths, and 1% high and 13% for 53 coordination numbers. No formation energy or thermal conductivity was compared.", "properties": {"density": {"bar": "met", "least_change_taken_as_resolved": "12%"}, "Young's modulus": {"bar": "missed, with an error in a change of 21% (23% among films), against a bar of 11% and 64% for predicting no change", "least_change_taken_as_resolved": "26%"}, "refractive index": {"bar": "missed, with an error in a change of 4.1% among films, against a bar of 3.5% and 19% for predicting no change", "least_change_taken_as_resolved": "7%"}, "dielectric constant κ": {"bar": "missed, with an error in a change of 37% (45% among films), against a bar of 15% and 90% for predicting no change", "least_change_taken_as_resolved": "57%"}, "Tauc gap": {"bar": "missed, with an error in a change of 23%, against a bar of 9% and 39% for predicting no change", "least_change_taken_as_resolved": "26%"}, "mean bond length": {"bar": "missed, with an error in a change of 2.7% among films, against a bar of 2% and 22% for predicting no change", "least_change_taken_as_resolved": "4%"}, "mean coordination number": {"bar": "missed, with an error in a change of 13% (15% among films), against a bar of 10% and 69% for predicting no change", "least_change_taken_as_resolved": "17%"}}}, "atoms_in_the_cell": {"Li": 3, "O": 66, "P": 5, "Si": 23, "Zr": 3}, "density_g_per_cm3": 2.402, "youngs_modulus_gpa": 63.642, "mean_coordination": 4.088, "mean_bond_length_angstrom": 1.677, "formation_energy_ev_per_atom": -2.901, "bulk_modulus_gpa": 34.855, "shear_modulus_gpa": 26.613, "failures": [], "structure_from_the_learned_potential": {"cubic_cell_side_angstrom": 11.413, "positions_angstrom": {"Li": [[3.093, 3.215, 4.745], [1.508, 4.695, 3.048], [0.684, 3.587, 5.766]], "O": [[7.955, 8.422, 1.815], [2.911, 3.445, 2.938], [3.854, 6.393, 5.067], [5.954, 9.734, 8.796], [2.168, 4.709, 5.518], [5.59, 9.568, 2.118], [10.525, 0.068, 9.421], [10.227, 6.136, 5.517], [5.257, 11.219, 4.905], [10.481, 6.38, 7.921], [1.126, 6.363, 1.151], [1.294, 0.378, 7.89], [2.128, 2.003, 6.085], [7.096, 6.873, 8.636], [0.279, 2.418, 9.273], [7.493, 2.404, 0.417], [9.237, 7.41, 11.207], [3.038, 11.021, 6.338], [4.138, 8.921, 5.097], [2.096, 9.079, 2.033], [8.561, 9.95, 8.651], [7.612, 0.655, 4.816], [5.93, 7.514, 3.636], [10.342, 6.578, 3.128], [2.896, 10.913, 3.767], [10.673, 4.036, 6.9], [6.267, 8.099, 10.984], [9.261, 1.38, 6.659], [1.72, 6.553, 3.839], [9.312, 3.666, 1.743], [3.7, 11.053, 1.288], [1.615, 7.054, 6.274], [6.054, 0.756, 1.887], [7.109, 0.68, 8.094], [3.107, 4.703, 0.608], [8.832, 4.718, 4.042], [5.112, 3.195, 1.385], [8.449, 5.256, 6.939], [0.816, 4.634, 10.606], [4.408, 6.94, 8.467], [9.748, 3.575, 10.631], [7.119, 2.872, 6.303], [7.34, 9.632, 4.028], [0.748, 0.075, 5.463], [10.851, 8.89, 9.273], [3.939, 8.875, 10.223], [10.605, 8.823, 1.621], [2.105, 8.351, 8.504], [0.289, 2.347, 0.48], [0.331, 9.327, 4.145], [7.62, 4.935, 11.373], [9.178, 9.964, 11.192], [5.727, 10.681, 11.147], [2.554, 6.57, 10.311], [9.945, 10.994, 4.796], [1.492, 0.447, 10.528], [7.065, 10.067, 6.497], [5.907, 4.952, 7.479], [11.053, 9.521, 6.54], [7.17, 2.875, 2.992], [5.91, 7.323, 6.289], [7.935, 3.18, 8.48], [1.305, 0.258, 1.773], [2.891, 2.117, 0.596], [11.302, 4.371, 4.006], [9.537, 2.152, 4.023]], "P": [[10.011, 5.352, 6.898], [11.229, 10.216, 5.202], [1.847, 0.603, 6.467], [2.281, 6.175, 5.218], [10.246, 5.427, 4.074]], "Si": [[9.149, 1.0, 5.071], [8.711, 3.302, 3.196], [6.418, 2.314, 1.646], [9.809, 10.04, 9.684], [0.524, 0.823, 9.295], [8.541, 3.65, 0.29], [5.798, 6.582, 7.729], [5.48, 9.332, 10.297], [7.289, 4.162, 7.304], [1.9, 5.574, 11.397], [1.525, 1.281, 0.532], [5.285, 10.903, 1.265], [3.259, 7.669, 9.382], [3.834, 10.484, 4.975], [6.746, 8.719, 2.845], [4.991, 7.546, 4.979], [11.339, 3.296, 10.613], [7.903, 1.905, 7.426], [3.489, 3.366, 1.47], [9.26, 8.68, 0.811], [7.175, 10.46, 8.049], [2.459, 10.611, 2.218], [6.788, 10.723, 5.058]], "Zr": [[7.567, 6.712, 10.545], [0.645, 7.788, 2.464], [0.364, 8.008, 7.747]]}}, "structure_relaxed_by_dft": {"cubic_cell_side_angstrom": 11.414, "positions_angstrom": {"Li": [[3.086, 3.225, 4.759], [1.514, 4.714, 3.034], [0.689, 3.564, 5.756]], "O": [[7.95, 8.417, 1.812], [2.919, 3.462, 2.941], [3.839, 6.403, 5.072], [5.957, 9.729, 8.802], [2.156, 4.719, 5.516], [5.583, 9.572, 2.126], [10.527, 0.065, 9.41], [10.237, 6.127, 5.515], [5.255, 11.227, 4.896], [10.513, 6.347, 7.919], [1.13, 6.374, 1.151], [1.297, 0.385, 7.885], [2.107, 1.998, 6.069], [7.111, 6.901, 8.642], [0.277, 2.42, 9.266], [7.498, 2.393, 0.416], [9.242, 7.403, 11.207], [3.039, 11.034, 6.336], [4.137, 8.923, 5.102], [2.094, 9.078, 2.026], [8.566, 9.942, 8.64], [7.614, 0.657, 4.812], [5.922, 7.509, 3.633], [10.327, 6.589, 3.126], [2.883, 10.903, 3.767], [10.659, 4.013, 6.873], [6.28, 8.105, 11.0], [9.267, 1.369, 6.667], [1.71, 6.567, 3.848], [9.327, 3.654, 1.742], [3.698, 11.058, 1.29], [1.613, 7.059, 6.276], [6.048, 0.759, 1.898], [7.117, 0.679, 8.104], [3.1, 4.704, 0.604], [8.835, 4.722, 4.036], [5.116, 3.199, 1.377], [8.461, 5.263, 6.946], [0.806, 4.639, 10.612], [4.418, 6.953, 8.473], [9.744, 3.577, 10.625], [7.135, 2.879, 6.306], [7.332, 9.633, 4.022], [0.749, 0.051, 5.475], [10.855, 8.883, 9.28], [3.943, 8.868, 10.245], [10.6, 8.83, 1.619], [2.115, 8.369, 8.498], [0.282, 2.343, 0.469], [0.32, 9.329, 4.139], [7.622, 4.932, 11.406], [9.171, 9.961, 11.183], [5.733, 10.685, 11.154], [2.554, 6.565, 10.298], [9.948, 10.989, 4.803], [1.493, 0.449, 10.527], [7.053, 10.071, 6.494], [5.921, 4.964, 7.502], [11.05, 9.499, 6.535], [7.18, 2.876, 2.987], [5.911, 7.322, 6.287], [7.948, 3.184, 8.492], [1.299, 0.261, 1.775], [2.885, 2.121, 0.606], [11.3, 4.383, 3.982], [9.548, 2.153, 4.032]], "P": [[10.021, 5.338, 6.89], [11.223, 10.207, 5.206], [1.842, 0.602, 6.465], [2.274, 6.183, 5.22], [10.246, 5.434, 4.068]], "Si": [[9.151, 0.997, 5.077], [8.723, 3.298, 3.198], [6.42, 2.313, 1.646], [9.807, 10.038, 9.676], [0.525, 0.823, 9.289], [8.547, 3.642, 0.295], [5.811, 6.597, 7.735], [5.486, 9.333, 10.305], [7.301, 4.168, 7.314], [1.896, 5.58, 11.393], [1.52, 1.282, 0.532], [5.285, 10.907, 1.269], [3.263, 7.678, 9.383], [3.834, 10.488, 4.973], [6.738, 8.713, 2.843], [4.988, 7.545, 4.98], [11.335, 3.297, 10.605], [7.912, 1.905, 7.437], [3.494, 3.371, 1.469], [9.252, 8.681, 0.807], [7.176, 10.457, 8.049], [2.455, 10.613, 2.214], [6.787, 10.727, 5.053]], "Zr": [[7.566, 6.705, 10.556], [0.637, 7.798, 2.469], [0.365, 8.0, 7.758]]}}, "run_times": ["melt and quench on the learned potential PET-MAD-S 1.6 (with VASP's single points, to correct its pressure), 6 runs (97 to 100 atoms): 7,737 to 11,647 s each on 4 vCPUs (AMD EPYC).", "r²SCAN+rVV10 relaxation in VASP, 6 runs (97 to 100 atoms): 367 to 459 s each on 16 vCPUs (AMD EPYC, Intel Xeon).", "r²SCAN response to a field in VASP, 4 runs (97 to 100 atoms): 1,429 to 2,728 s each on 16 vCPUs (AMD EPYC).", "r²SCAN+rVV10 force constants in VASP, 4 runs (97 to 100 atoms): 449 to 810 s each on 16 vCPUs (AMD EPYC).", "r²SCAN+rVV10 elastic constants in VASP, 6 runs (97 to 100 atoms): 920 to 1,820 s each on 16 vCPUs (AMD EPYC).", "HSE06 levels in VASP, 4 runs (97 to 100 atoms): 150 to 186 s each on 16 vCPUs (AMD EPYC, Intel Xeon).", "r²SCAN optical spectrum in VASP, 4 runs (97 to 100 atoms): 489 to 1,278 s each on 16 vCPUs (AMD EPYC).", "r²SCAN response to a field in VASP (again, by damped steps, as the Born charges had missed their sum rule) (100 atoms): 1,577 s on 16 vCPUs (AMD EPYC)."]}